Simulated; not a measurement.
{"formula": "NaBiO3", "space_group": "R-3", "property": "the band gap in LAK, TASK, mTASK or HLE17, semilocal stand-ins for a hybrid", "method": {"name": "a meta-GGA made for gaps, starting from the crystal as relaxed in r²SCAN", "program": "VASP 6.6.1", "settings": {"functional": "mTASK"}, "run_in": "mTASK", "in_general": "Each meta-GGA is self-consistent on the ground state's structure and magnetic order, without spin–orbit coupling. In our tests against measured gaps, mean errors for s–p semiconductors and wide-gap insulators were: TASK +0.1 and −0.5 eV, mTASK +0.4 and +0.5, LAK −0.2 and −2.4, HLE17 −0.3 and −1.7, and r²SCAN −0.6 and −2.5. All were low for oxides with empty d shells, and TASK averaged −0.7 in oxides and fluorides. VASP gives the levels, and our own scripts find the band edges. Any check in GPAW calls Libxc through a wrapper of our own for LAK and HLE17, and makes some of its PAW files afresh.", "caveats": ["With Tl, Pb or Bi, mTASK's gaps lay 1.0 eV over the measured ones on average in our six tests, partly for want of spin–orbit coupling."]}, "notes": ["With Tl, Pb or Bi, mTASK's gaps lay 1.0 eV over the measured ones on average in our six tests, partly for want of spin–orbit coupling."], "values": {"band_gap_in_mTASK_in_eV": 2.56, "excess_of_the_least_direct_gap_over_the_band_gap_in_mTASK_in_eV": 0.1}, "structure": {"cell": {"a": 5.586, "c": 15.893}, "sites": [["Na", "6c", 0, 0, 0.1388], ["Bi", "6c", 0, 0, 0.3433], ["O", "18f", 0.0169, 0.3869, 0.9254]], "relaxed_in": "r²SCAN", "starting_structure": "a measured one from the Crystallography Open Database"}, "notes_on_the_results": {"notes": ["Band gap in mTASK, by VASP, on the structure that r²SCAN gave: 2.56 eV, indirect, from a point near k = (0.53, −0.36, 0.22) to Γ. The least direct gap is 2.67 eV, at Γ. Here k is in the reciprocal axes of the conventional cell.", "Band gap in r²SCAN itself, by our DFT code in the ground state: 1.72 eV, indirect, from a point near k = (0.55, −0.37, 0.37) to Γ."]}, "run_times": {"this_calculation": ["VASP, mTASK ground state and band-edge search (10 atoms, 4×4×4 k-mesh): 2.6 min on 16 vCPUs (Intel Xeon)."]}}